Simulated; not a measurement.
{"material": "amorphous Si₁₇Se₈₃", "nominal_atomic_percent": {"Se": 83.0, "Si": 17.0}, "how_its_cells_were_made": "A learned potential (a NEP) cooled 6 melts of about 100 atoms (starting temperature 1200 K) at 0.7 K/ps, under 0.3 GPa, and another, PET-MAD, annealed them. VASP, in r²SCAN+rVV10 without spin, then relaxed each glass's atoms and volume at 0 K. The melts were cooled under a load, which was chosen to bring six trial glasses near their measured densities. So fast a quench leaves more disorder than a real glass has, and the composition may really crystallise or unmix.", "cell": "Number 2 of 6. One cell's values scatter about the glass's.", "atoms_in_the_cell": {"Se": 83, "Si": 17}, "structure": {"method": "A learned potential's quench, last relaxed in r²SCAN+rVV10 by our DFT code.", "cubic_cell_side_angstrom": 14.663, "positions_angstrom": {"Se": [[12.24, 9.0, 6.25], [0.96, 10.82, 6.65], [14.47, 6.67, 9.98], [8.48, 11.74, 1.48], [9.92, 12.3, 10.5], [13.01, 3.75, 5.61], [9.06, 4.51, 5.54], [6.59, 12.81, 9.76], [11.04, 4.28, 2.73], [6.54, 6.01, 12.27], [12.36, 8.61, 12.52], [3.6, 9.55, 0.01], [5.49, 4.89, 6.22], [2.38, 9.28, 9.71], [5.6, 1.87, 11.34], [1.71, 2.12, 7.79], [0.82, 1.69, 14.23], [0.04, 9.01, 9.86], [6.18, 11.68, 0.83], [13.3, 6.97, 3.42], [11.85, 11.12, 9.65], [8.96, 2.23, 9.32], [10.34, 1.76, 11.26], [7.44, 2.05, 4.7], [8.87, 3.09, 12.54], [2.84, 13.67, 6.18], [3.67, 4.75, 8.95], [3.65, 10.54, 3.77], [13.92, 2.74, 10.67], [7.59, 4.72, 7.34], [8.09, 9.49, 4.42], [8.99, 10.23, 7.63], [6.27, 7.97, 4.61], [14.49, 3.73, 13.8], [12.69, 1.37, 9.13], [11.6, 10.51, 13.68], [10.37, 6.56, 5.64], [5.51, 1.22, 7.52], [11.02, 5.54, 9.26], [4.6, 5.94, 0.46], [11.27, 12.43, 5.64], [8.68, 9.54, 2.13], [2.22, 0.34, 10.88], [3.11, 6.35, 2.26], [13.91, 14.12, 8.65], [4.63, 7.26, 11.71], [0.71, 11.13, 12.88], [13.54, 13.32, 0.28], [10.84, 5.43, 13.72], [3.03, 13.85, 2.38], [5.99, 13.43, 4.5], [14.4, 4.73, 1.32], [2.48, 4.2, 10.94], [14.2, 8.27, 5.19], [13.53, 12.53, 10.37], [8.54, 13.8, 7.12], [11.55, 13.28, 1.59], [11.25, 10.36, 4.59], [14.54, 9.6, 1.25], [6.24, 2.5, 0.27], [6.97, 9.51, 10.55], [4.14, 13.51, 13.28], [8.34, 8.01, 8.1], [12.99, 6.24, 8.2], [7.99, 7.63, 13.27], [1.79, 4.42, 2.36], [3.11, 2.31, 14.18], [5.71, 11.37, 11.48], [9.82, 1.14, 7.51], [13.45, 13.2, 5.01], [1.35, 7.29, 13.28], [2.94, 7.69, 6.13], [3.75, 2.16, 4.33], [13.78, 1.48, 2.67], [1.05, 12.77, 3.2], [7.93, 14.19, 13.26], [6.11, 0.52, 1.59], [1.93, 4.45, 7.43], [8.96, 6.26, 0.22], [12.55, 6.94, 14.16], [4.81, 10.43, 7.29], [10.71, 0.91, 4.28], [9.72, 7.37, 9.91]], "Si": [[3.59, 7.44, 13.74], [12.45, 14.43, 3.36], [12.16, 2.61, 3.82], [8.18, 11.17, 9.58], [2.71, 9.54, 7.49], [6.07, 13.71, 14.51], [6.9, 0.23, 5.99], [5.48, 2.65, 5.74], [2.2, 11.84, 4.98], [3.94, 14.52, 4.39], [4.52, 9.2, 5.39], [1.38, 9.39, 14.21], [1.43, 2.34, 10.06], [13.68, 11.11, 14.41], [3.78, 0.98, 12.43], [11.98, 5.45, 4.48], [7.15, 1.64, 13.0]]}}, "density": {"method": "The volume that VASP's r²SCAN+rVV10 gave after the learned potential's quench.", "known_error": "It was about 4% under the measured density in 32 chalcogenide glasses and films.", "g_per_cm3": 3.7}, "thermal_conductivity": {"method": "Calculated by the harmonic theory of Allen and Feldman, in r²SCAN+rVV10 without spin, by our plane-wave PAW DFT code. That relaxed the cell's atoms again at its volume, to 0.003 eV/Å, and found its force constants by perturbation theory, at 300 eV and Γ. They were interpolated to 4×4×4 wavevectors, with the long-ranged forces of the Born charges. A mode's diffusivity sums its couplings to the others by the heat flux, and we gave that sum's delta function a Gaussian's standard deviation of 0.41 meV, which is four spacings of the lower half of the modes. The modes have Bose–Einstein statistics, and the structure is frozen at every temperature. Anharmonicity, the long free paths of sound waves, any electrons' heat and a film's interfaces are left out.", "known_error": "It usually reads low, and it failed its check on changes. For about 35 chalcogenide glasses and films at room temperature, it gave a median of about 0.75 of the measured value, and 0.6 to 1.15 for eight in ten. Most bulk selenides read about 0.7, as did Ge₂Sb₂Te₅, the best-measured film, while one laboratory's films and two Te-rich glasses mostly read high. It followed the changes among bulk Ge–Ga–Se glasses, but among like tellurides it did worse than assuming none. Other temperatures are unchecked, and many such glasses soften or crystallise below 600 K.", "at_300_k_w_per_m_k": 0.118, "along_x_y_and_z_at_300_k_w_per_m_k": [0.133, 0.128, 0.0924], "by_temperature_w_per_m_k": {"100 K": 0.106, "150 K": 0.112, "200 K": 0.115, "250 K": 0.117, "300 K": 0.118, "400 K": 0.119, "500 K": 0.12, "600 K": 0.12}}, "dielectric_response": {"method": "Perturbation theory in r²SCAN+rVV10 by our DFT code, on one shifted k-point, with the ions' part from the harmonic modes at Γ. One soft mode can dominate that part in a cell.", "known_error": "These weren't checked against measurements, and defect levels in a quenched cell's gap can inflate them. In 99 chalcogenide cells the electronic constant was a median 6% above that of a method in VASP, and the static one 9%.", "electronic_dielectric_constant": 5.65, "static_dielectric_constant": 6.84, "mean_born_charges_e": {"Se": -0.46, "Si": 2.24}}, "run_times": ["r²SCAN+rVV10 relaxation, perturbation theory with a field and Allen–Feldman sums in our DFT code (100 atoms): 1,080 s on 16 vCPUs (AMD EPYC)."]}